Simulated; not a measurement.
{"material": "amorphous SiO₂/largely crystalline HfO₂ with an oxide layer of 50% Ce and 50% Po", "family": "dipole layers between amorphous silica and largely crystalline hafnia", "design": {"dopant": "Ce", "codopant": "Po", "share": 50}, "added_cations_1e14_per_cm2": {"Ce": 3.63, "Po": 3.63}, "method": "Learned potentials made this structure. NEP89 quenched the two films, and PET-MAD relaxed them, and then, with every mass set to 25 u, melted the middle of the stack at 5000 K, held it at 3200 K for 4.5 ps, cooled it to 1400 K in 9 ps and then to 100 K, and relaxed it. r²SCAN at 500 eV (PAW, Γ point, dipole correction) then relaxed it for up to 12 steps, towards 0.12 eV/Å. Atoms tagged 0 stayed where the potentials put them, and those tagged 2 moved as one body. The undoped stacks' and crystalline oxides' values were calculated beforehand in the DFT code, with the same PAW files. A threshold shift is the vacuum step of a blank, which is the same stack with a layer of HfO₂, less this stack's.", "check_against_measurements": "This method missed its check: for six elements, differences between mean shifts were 0.32 V off, where 0.25 was allowed and predicting no change gives 0.44. That supports a large change's direction, and not its size. The other quantities are unchecked. No measured shift was compared for Ce. No measured shift was compared for Po.", "limits": "There is no silicon channel, gate metal or fixed charge, and the layer was put at the interface by hand. The potentials have no explicit long-range electrostatics. PET-MAD's energies favour large dipoles more than r²SCAN's do, so it probably exaggerates differences between layers. The slab's free faces can set its gap. The melt's height is fixed by an assumed volume for each oxide, which the added thickness mostly repeats.", "note": "This is one small glass. Its step scatters from glass to glass by 0.6 to 1.2 V, depending on the layer, so only the mean of many is a prediction. A state's shares are as the DFT code divides it among the atoms, and another division would give other shares.", "zero_of_the_shifts": "The blank only adds HfO₂ to HfO₂, which should shift nothing, yet its vacuum step lies 0.26 ± 0.05 V from that of the stack with no layer, for an unknown cause. So the zero of these shifts is unsure by about that much, and those from the blank were mostly more negative than the measured ones.", "threshold_shift_of_all_cells_V": {"mean": -0.741, "standard_error": 0.06, "cells": 122, "mean_from_the_stack_with_no_layer": -0.474}, "r2SCAN": {"vacuum_step_hafnia_less_silica_eV": 0.016, "slab_gap_eV": 0.263, "highest_filled_state_shares": {"Si": 0.0, "O": 0.96, "Hf": 0.04, "Po": 0.0, "Ce": 0.0}, "lowest_empty_state_shares": {"Si": 0.0, "O": 0.05, "Hf": 0.0, "Po": 0.0, "Ce": 0.95}, "threshold_shift_V": -2.038, "largest_force_left_eV_per_angstrom": 0.12, "dopants": {"Ce": {"effective_coordination_number": 5.58, "oxygen_bond_angstrom": 2.278, "share_of_its_oxygens_on_Si": 0.53, "share_of_its_oxygens_on_Hf": 0.21}, "Po": {"effective_coordination_number": 3.79, "oxygen_bond_angstrom": 2.081, "share_of_its_oxygens_on_Si": 0.36, "share_of_its_oxygens_on_Hf": 0.43}}, "Si_O_Si_bridges": 36, "oxygens_on_one_Si": 24, "O_O_bonds": 0}, "structure_from_the_learned_potentials": {"cell_angstrom": [10.5, 10.5, 30.0], "elements": "Si O Si O Si O Si Si O O O Si O Si O O O Si O O O O Si O Si O O O O Si O O O O O O Si Si Si Si Si O O O O O Si O O O O O O O O O Si O O O Si Si O O O Si O Si O O Si Si O O Hf Hf O O Hf O Hf O O O O Hf Hf O Hf O Hf O O Hf O O O O O Hf O Hf O O O O Hf O O O O Hf O O Hf O O Hf Hf O O Hf O Hf Hf O Hf O O O Hf O O O Hf O O O O O O Hf Hf O O O O Po O Po Ce O Ce O O O O Po O Ce O Ce O O O O Po O", "tags": "010100001111110111111101100110010010111010000111100000100001010011010010121221122121122112221112211121211111221211112211122212121221221222121222111111111111111111111111", "positions_angstrom": [[3.743, 9.258, 7.473], [3.878, 1.001, 10.798], [0.996, 9.025, 6.632], [4.933, 6.609, 18.574], [5.669, 6.847, 7.639], [3.729, 0.395, 7.686], [1.188, 6.043, 6.312], [9.689, 3.949, 6.081], [9.976, 0.538, 14.054], [2.896, 8.167, 18.965], [2.428, 3.11, 9.964], [10.421, 0.935, 9.852], [6.791, 8.579, 13.311], [1.132, 3.519, 10.868], [6.398, 7.084, 9.064], [2.013, 6.96, 13.023], [8.346, 9.712, 15.51], [7.474, 9.372, 19.292], [0.268, 4.692, 10.143], [9.097, 0.163, 10.478], [9.391, 2.956, 18.926], [9.03, 9.715, 19.063], [3.985, 4.706, 6.434], [8.752, 6.656, 18.132], [3.646, 7.276, 17.856], [5.349, 4.508, 5.508], [6.988, 3.467, 7.341], [5.991, 5.374, 12.43], [3.48, 9.093, 11.921], [10.188, 5.199, 8.746], [9.614, 4.097, 7.708], [7.264, 0.935, 13.148], [8.946, 6.193, 9.031], [3.477, 3.138, 6.672], [4.607, 7.067, 13.853], [4.702, 2.614, 8.754], [9.104, 0.638, 15.494], [7.673, 10.322, 9.605], [3.934, 2.542, 10.23], [4.295, 1.884, 7.369], [4.979, 6.867, 15.42], [2.595, 9.152, 6.324], [4.532, 5.652, 7.684], [8.241, 4.316, 5.375], [0.747, 9.041, 8.242], [4.045, 7.861, 16.39], [5.388, 0.951, 19.69], [6.664, 9.864, 10.751], [8.161, 8.95, 8.764], [8.18, 1.117, 6.337], [0.695, 7.567, 5.965], [9.844, 1.242, 8.346], [0.072, 10.287, 6.143], [0.232, 5.026, 5.494], [1.31, 0.075, 9.99], [2.716, 5.594, 5.908], [6.854, 4.629, 6.19], [5.634, 1.477, 6.557], [7.288, 1.22, 8.748], [8.496, 4.261, 13.001], [9.772, 1.103, 6.695], [2.648, 7.641, 11.717], [5.046, 8.304, 7.136], [3.22, 8.6, 8.866], [7.985, 7.552, 11.072], [7.983, 7.448, 9.46], [6.85, 6.189, 6.7], [1.743, 9.074, 9.483], [0.929, 5.877, 7.923], [10.278, 2.436, 5.897], [3.45, 0.241, 12.178], [7.044, 1.832, 7.252], [1.456, 10.35, 19.301], [3.024, 3.09, 22.612], [3.078, 9.865, 20.242], [1.776, 6.582, 24.198], [5.879, 4.837, 24.622], [1.335, 5.942, 15.461], [2.144, 6.794, 20.501], [0.629, 4.833, 24.625], [1.776, 3.084, 24.198], [2.442, 6.165, 17.716], [8.274, 3.084, 22.613], [7.196, 7.993, 20.17], [5.768, 2.505, 19.376], [9.688, 8.332, 23.094], [7.026, 3.085, 24.199], [9.597, 8.243, 21.083], [8.954, 6.6, 20.207], [0.631, 8.333, 24.619], [4.438, 8.336, 23.094], [5.553, 10.086, 22.809], [4.472, 5.029, 20.935], [5.628, 6.65, 20.406], [6.777, 0.178, 19.972], [0.631, 1.335, 24.621], [8.273, 6.588, 22.612], [1.93, 0.684, 12.599], [1.963, 10.004, 15.202], [9.372, 3.24, 16.76], [3.072, 4.838, 24.57], [10.454, 9.973, 20.428], [0.302, 6.581, 22.809], [0.69, 4.148, 17.362], [1.922, 2.149, 20.165], [5.751, 3.131, 13.914], [7.479, 3.556, 19.282], [10.392, 3.208, 14.82], [0.304, 3.085, 22.808], [3.022, 10.084, 22.611], [9.954, 1.352, 21.02], [9.688, 4.833, 23.095], [9.649, 4.821, 20.973], [4.35, 8.165, 20.981], [0.285, 3.15, 20.438], [7.191, 5.345, 20.078], [8.323, 1.338, 24.57], [1.775, 10.083, 24.196], [0.195, 6.184, 17.371], [3.47, 3.557, 18.156], [7.543, 3.839, 17.434], [9.689, 1.335, 23.095], [5.88, 1.335, 24.624], [7.024, 6.586, 24.197], [2.68, 4.414, 16.597], [3.073, 8.335, 24.569], [3.431, 3.367, 20.114], [3.072, 1.337, 24.564], [6.919, 9.004, 17.82], [8.32, 4.836, 24.567], [4.438, 4.836, 23.095], [2.878, 3.485, 14.766], [8.324, 8.335, 24.57], [8.272, 10.086, 22.613], [8.047, 7.956, 16.627], [5.552, 3.085, 22.81], [3.023, 6.585, 22.612], [5.881, 8.338, 24.621], [10.229, 1.254, 16.498], [0.3, 10.084, 22.809], [6.545, 7.044, 15.753], [4.44, 1.335, 23.093], [7.026, 10.085, 24.199], [5.552, 6.587, 22.807], [1.466, 8.009, 10.656], [4.416, 0.579, 13.415], [3.802, 6.607, 11.265], [6.789, 3.556, 12.156], [0.42, 6.639, 19.396], [10.155, 4.996, 13.998], [8.511, 9.508, 12.664], [10.204, 7.894, 16.378], [5.782, 7.584, 11.835], [4.594, 3.458, 11.39], [1.866, 4.678, 20.475], [1.556, 4.007, 12.347], [4.328, 1.228, 20.942], [1.391, 1.342, 14.511], [9.261, 5.239, 15.888], [3.649, 4.882, 13.299], [1.581, 8.554, 21.1], [1.137, 8.141, 14.733], [8.001, 1.844, 15.64], [9.965, 8.21, 13.422], [4.319, 5.382, 15.676], [4.428, 0.032, 18.801], [6.009, 1.214, 14.639], [0.109, 2.244, 10.765]]}, "structure_after_r2SCAN": {"cell_angstrom": [10.5, 10.5, 30.0], "elements": "Si O Si O Si O Si Si O O O Si O Si O O O Si O O O O Si O Si O O O O Si O O O O O O Si Si Si Si Si O O O O O Si O O O O O O O O O Si O O O Si Si O O O Si O Si O O Si Si O O Hf Hf O O Hf O Hf O O O O Hf Hf O Hf O Hf O O Hf O O O O O Hf O Hf O O O O Hf O O O O Hf O O Hf O O Hf Hf O O Hf O Hf Hf O Hf O O O Hf O O O Hf O O O O O O Hf Hf O O O O Po O Po Ce O Ce O O O O Po O Ce O Ce O O O O Po O", "tags": "010100001111110111111101100110010010111010000111100000100001010011010010121221122121122112221112211121211111221211112211122212121221221222121222111111111111111111111111", "positions_angstrom": [[3.743, 9.258, 7.473], [3.948, 1.014, 10.726], [0.996, 9.025, 6.632], [4.992, 6.753, 18.341], [5.669, 6.847, 7.639], [3.729, 0.395, 7.686], [1.188, 6.043, 6.312], [9.689, 3.949, 6.081], [10.176, 0.663, 13.925], [2.937, 8.334, 18.692], [2.383, 3.044, 9.906], [10.387, 0.921, 9.854], [7.015, 8.699, 13.247], [1.122, 3.486, 10.839], [6.398, 7.084, 9.064], [2.173, 6.89, 12.928], [8.54, 9.807, 15.304], [7.543, 9.513, 19.014], [0.253, 4.664, 10.129], [9.055, 0.134, 10.447], [9.545, 3.066, 18.698], [9.098, 9.855, 18.761], [3.985, 4.706, 6.434], [8.841, 6.794, 17.911], [3.719, 7.428, 17.64], [5.349, 4.508, 5.508], [6.988, 3.467, 7.341], [6.078, 5.476, 12.304], [3.413, 9.168, 11.902], [10.188, 5.199, 8.746], [9.614, 4.097, 7.708], [7.493, 1.013, 12.914], [8.946, 6.193, 9.031], [3.477, 3.138, 6.672], [4.735, 7.262, 13.679], [4.702, 2.614, 8.754], [9.299, 0.736, 15.348], [7.635, 10.298, 9.563], [3.915, 2.562, 10.205], [4.295, 1.884, 7.369], [5.107, 6.983, 15.23], [2.595, 9.152, 6.324], [4.532, 5.652, 7.684], [8.241, 4.316, 5.375], [0.747, 9.041, 8.242], [4.128, 7.983, 16.152], [5.482, 1.12, 19.444], [6.513, 9.801, 10.575], [8.163, 8.954, 8.696], [8.18, 1.117, 6.337], [0.695, 7.567, 5.965], [9.844, 1.242, 8.346], [0.072, 10.287, 6.143], [0.232, 5.026, 5.494], [1.267, 0.048, 10.032], [2.716, 5.594, 5.908], [6.854, 4.629, 6.19], [5.634, 1.477, 6.557], [7.288, 1.22, 8.748], [8.655, 4.31, 12.805], [9.772, 1.103, 6.695], [2.724, 7.66, 11.634], [5.046, 8.304, 7.136], [3.22, 8.6, 8.866], [8.075, 7.634, 11.022], [7.998, 7.467, 9.421], [6.85, 6.189, 6.7], [1.74, 9.07, 9.483], [0.929, 5.877, 7.923], [10.278, 2.436, 5.897], [3.538, 0.316, 12.138], [7.044, 1.832, 7.252], [1.523, 10.51, 19.028], [3.063, 3.254, 22.343], [3.143, 10.05, 19.974], [1.814, 6.746, 23.93], [5.918, 5.0, 24.353], [1.429, 5.923, 15.216], [2.232, 6.972, 20.324], [0.668, 4.996, 24.356], [1.815, 3.248, 23.93], [2.517, 6.33, 17.402], [8.313, 3.247, 22.344], [7.257, 8.15, 19.897], [5.919, 2.672, 19.206], [9.726, 8.496, 22.825], [7.065, 3.248, 23.93], [9.646, 8.413, 20.813], [9.017, 6.754, 19.996], [0.67, 8.496, 24.35], [4.477, 8.5, 22.825], [5.592, 10.25, 22.54], [4.537, 5.2, 20.683], [5.697, 6.806, 20.178], [6.856, 0.314, 19.698], [0.67, 1.498, 24.352], [8.312, 6.751, 22.343], [2.104, 0.95, 12.571], [2.136, 10.109, 15.078], [9.474, 3.334, 16.609], [3.111, 5.002, 24.302], [10.518, 10.13, 20.153], [0.34, 6.744, 22.54], [0.835, 4.252, 17.176], [2.037, 2.295, 19.866], [5.966, 3.204, 13.742], [7.652, 3.699, 19.177], [10.567, 3.303, 14.644], [0.342, 3.248, 22.539], [3.061, 10.247, 22.342], [10.043, 1.503, 20.754], [9.727, 4.996, 22.826], [9.657, 4.925, 20.683], [4.36, 8.297, 20.703], [0.418, 3.293, 20.222], [7.25, 5.516, 19.835], [8.362, 1.502, 24.301], [1.813, 10.246, 23.927], [0.283, 6.266, 17.225], [3.633, 3.704, 17.939], [7.675, 3.928, 17.305], [9.727, 1.499, 22.826], [5.919, 1.498, 24.355], [7.063, 6.749, 23.928], [2.806, 4.509, 16.408], [3.112, 8.498, 24.3], [3.543, 3.51, 19.91], [3.111, 1.5, 24.295], [7.004, 9.126, 17.531], [8.359, 4.999, 24.298], [4.477, 5.0, 22.826], [3.063, 3.52, 14.604], [8.362, 8.499, 24.302], [8.311, 10.25, 22.344], [8.187, 8.048, 16.427], [5.591, 3.249, 22.541], [3.062, 6.749, 22.343], [5.92, 8.501, 24.352], [10.399, 1.345, 16.372], [0.338, 10.247, 22.54], [6.666, 7.125, 15.575], [4.479, 1.498, 22.824], [7.065, 10.249, 23.931], [5.591, 6.75, 22.538], [1.478, 7.975, 10.629], [4.619, 0.538, 13.304], [3.928, 6.729, 11.113], [6.953, 3.716, 12.002], [0.498, 6.762, 19.199], [10.335, 5.112, 13.854], [8.819, 9.502, 12.682], [10.414, 7.971, 16.194], [5.875, 7.806, 11.767], [4.534, 3.523, 11.343], [1.967, 4.828, 20.23], [1.599, 4.038, 12.273], [4.406, 1.39, 20.68], [1.54, 1.497, 14.488], [9.373, 5.338, 15.709], [3.789, 4.928, 13.094], [1.631, 8.733, 20.83], [1.553, 8.171, 14.749], [8.171, 1.921, 15.47], [10.308, 8.293, 13.389], [4.423, 5.504, 15.424], [4.51, 0.218, 18.544], [6.251, 1.287, 14.398], [0.07, 2.226, 10.775]]}, "run_times": ["melt and quench of 2 cells with the learned potential PET-MAD, 64 runs (168 atoms): 2,161 to 6,933 s each on 4 vCPUs (AMD EPYC, Intel Xeon).", "r²SCAN relaxation, 127 runs (168 atoms): 713 to 6,654 s each on 16 vCPUs (AMD EPYC, Intel Xeon).", "HSE06 single point, 4 runs (168 atoms): 959 to 1,657 s each on 16 vCPUs (AMD EPYC, Intel Xeon).", "r²SCAN relaxation, with no result as it passed its time limit: 21,604 s on 16 vCPUs (Intel Xeon)."]}